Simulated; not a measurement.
{"formula": "Cs2TeO2F4", "space_group": "C2/m", "property": "band gap", "method": {"name": "HSE06, without phonons or spin–orbit coupling, but for the values that name the coupling", "program": "dft", "known_error": "In our tests on crystals other than halides to which it gave 4 to 6 eV, HSE06 missed 14 measured band gaps by 0.4 eV on average, nearly always too narrow, and 28 edges of absorption by as much, either way."}, "notes": ["The change that spin–orbit coupling makes to the gap is from HSE06 made self-consistent with it."], "values": {"band_gap_eV": 5.16, "gap_type": "direct", "valence_top_at": "Γ", "conduction_bottom_at": "Γ", "least_direct_gap_eV": 5.16, "band_gap_with_spin_orbit_eV": 5.16, "least_direct_gap_with_spin_orbit_eV": 5.16}, "structure": {"cell": {"a": 10.972, "b": 6.29, "c": 5.059, "beta": 92.74}, "sites": [["Cs", "4i", 0.3234, 0, 0.6924], ["Te", "2a", 0, 0, 0], ["O", "4i", 0.1433, 0, 0.19], ["F", "8j", 0.0637, 0.2249, 0.7773]], "relaxed_in": "r²SCAN", "starting_structure": "a calculated one, made by putting other elements into a structure from the Materials Project or the Crystallography Open Database and relaxing it with the learned potential PET-OMat"}, "ground_state": {"method": "r²SCAN", "program": "dft", "energy_above_hull_meV_per_atom": 0, "band_gap_eV": 3.93, "band_gap_with_spin_orbit_eV": 3.93, "magnetic_order": "none"}, "run_times": {"this_property": ["HSE06 single point with band energies (9 atoms, 30 k-points, bands at 5 k-points): 13 s on 16 vCPUs (Intel Xeon).", "HSE06 single point (9 atoms, 30 k-points): 11 s on 16 vCPUs (Intel Xeon).", "HSE06+SOC single point (9 atoms, 30 k-points): 34 s on 16 vCPUs (Intel Xeon).", "Together these used 15 vCPU-minutes."]}}